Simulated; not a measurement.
{"formula": "Ni31Si12", "space_group": "P321", "property": "relaxed structure and ground state", "method": {"name": "revPBE", "program": "dft", "in_general": "The crystal is relaxed with density functional theory in a plane-wave PAW code, using revPBE, a GGA functional, with spin. DFT starts from a learned potential's guess (PET-MAD or PET-OMat) where that lies near the starting structure, and from the starting structure too where the guess goes far. A few collinear magnetic orders are tried wherever a moment survives, and the relaxation keeps the starting symmetry unless such an order lowers it. All this is at 0 K, for perfectly ordered crystals, without zero-point energy, spin–orbit coupling, a Hubbard U or long-range dispersion forces."}, "values": {"volume_Å3_per_atom": 11.22, "density_g_per_cm3": 7.42, "formation_energy_eV_per_atom": -0.468, "band_gap_eV": 0.0, "magnetic_order": "none"}, "structure": {"cell": {"a": 6.71, "c": 12.376}, "sites": [["Ni", "1a", 0, 0, 0], ["Ni", "2c", 0, 0, 0.4031], ["Ni", "2d", "1/3", "2/3", 0.067], ["Ni", "2d", "1/3", "2/3", 0.5735], ["Ni", "6g", 0.0341, 0.3573, 0.1948], ["Ni", "6g", 0.037, 0.7022, 0.6981], ["Ni", "6g", 0.0632, 0.6921, 0.9039], ["Ni", "6g", 0.0812, 0.4143, 0.4049], ["Si", "2c", 0, 0, 0.2078], ["Si", "2d", "1/3", "2/3", 0.2732], ["Si", "2d", "1/3", "2/3", 0.7751], ["Si", "3e", 0.3512, 0, 0], ["Si", "3f", 0.6815, 0, 0.5]], "relaxed_in": "revPBE", "starting_structure": "a measured one from the Crystallography Open Database", "before_relaxation": {"space_group": "P321", "cell": {"a": 6.671, "c": 12.288}, "sites": [["Ni", "1a", 0, 0, 0], ["Ni", "2c", 0, 0, 0.4049], ["Ni", "2d", "1/3", "2/3", 0.0667], ["Ni", "2d", "1/3", "2/3", 0.5717], ["Ni", "6g", 0.034, 0.358, 0.1935], ["Ni", "6g", 0.038, 0.702, 0.6983], ["Ni", "6g", 0.064, 0.691, 0.9046], ["Ni", "6g", 0.079, 0.413, 0.4036], ["Si", "2c", 0, 0, 0.213], ["Si", "2d", "1/3", "2/3", 0.274], ["Si", "2d", "1/3", "2/3", 0.775], ["Si", "3e", 0.349, 0, 0], ["Si", "3f", 0.682, 0, 0.5]]}}, "measured": ["Measured at an unlisted temperature: a = 6.671 Å and c = 12.288 Å (Frank and Schubert, Acta Crystallographica B 27, 916, 1971; COD 2106046). The relaxed volume is 1.9% larger. In the measured cell, the relaxed fractional coordinates put every atom within 0.07 Å of its measured place."], "notes_on_the_results": {"notes": ["Relaxed Ni₃₁Si₁₂: space group P321, 43 atoms in the primitive cell, 11.22 Å³ per atom, 7.42 g/cm³", "Neighbours: Ni1 has 5 Si (3 at 2.36 and 2 at 2.57 Å) and 6 Ni at 2.60 Å. Ni2 has 7 Ni (1 at 2.40, 3 at 2.47 and 3 at 2.55 Å) and 4 Si (1 at 2.42 and 3 at 2.45 Å). Ni3 has 4 Si (3 at 2.33 and 1 at 2.55 Å) and 9 Ni (3 at 2.57, 3 at 2.58 and 3 at 2.77 Å). Ni4 has 4 Si (3 at 2.46 and 1 at 2.50 Å) and 9 Ni (3 at 2.57, 3 at 2.62 and 3 at 2.69 Å). Ni5 has 4 Si (1 at 2.26, 1 at 2.30 and 2 at 2.42 Å) and 8 Ni at 2.48 to 2.73 Å [anticuboctahedron]. Ni6 has 4 Si at 2.32 to 2.51 Å and 9 Ni at 2.47 to 2.84 Å. Ni7 has 4 Si at 2.33 to 2.69 Å and 8 Ni at 2.48 to 2.77 Å. Ni8 has 3 Si (1 at 2.31, 1 at 2.35 and 1 at 2.42 Å) and 8 Ni at 2.53 to 2.84 Å. Si1 has 11 Ni at 2.30 to 2.69 Å. Si2 has 10 Ni at 2.26 to 2.55 Å. Si3 and Si5 have 10 Ni at 2.31 to 2.50 Å. Si4 has 9 Ni (4 at 2.33, 1 at 2.36 and 4 at 2.42 Å). The shortest Si–Si distance is 3.49 Å.", "Formation energy: −0.468 eV per atom, from ferromagnetic fcc Ni (space group Fm-3m) and Si (space group Fd-3m).", "Magnetism: no moments. No lower state came from starting with parallel or opposed spins.", "Band gap (revPBE): none, so it is a metal. The density of states at the Fermi level, averaged over about 0.1 eV, is 0.63 per eV per atom."]}, "run_times": {"this_calculation": ["The learned potential PET-OMat, first guess at the structure, which DFT may not use (43 atoms): 7 s on 4 vCPUs (AMD EPYC).", "revPBE single point, 2 runs (43 atoms): 36 s (81 k-points, light settings) and 98 s (36 k-points, spin-polarised) on 4 vCPUs (Intel Xeon).", "revPBE single point, 14 runs: from 28 s to 2.5 min (both of those: 43 atoms, 81 k-points, spin-polarised, light settings) on 16 vCPUs, summing to 14 min.", "revPBE relaxation (43 atoms, 108 k-points, 6 steps): 3.0 min on 16 vCPUs (Intel Xeon).", "revPBE single point with band energies (43 atoms, 144 k-points, bands at 69 k-points): 2.1 min on 16 vCPUs (Intel Xeon).", "Together these used 5.4 vCPU-hours."]}}